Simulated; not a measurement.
{"formula": "ZnS", "space_group": "P3m1", "property": "band gap", "method": {"name": "HSE06, without phonons or spin–orbit coupling, but for the values that name the coupling", "program": "dft", "known_error": "In our tests on 150 semiconductors to which it gave 1 to 4 eV, HSE06 missed the measured gap by 0.3 eV on average, and was up to about 1 eV too narrow in ionic ones."}, "values": {"band_gap_eV": 3.4, "gap_type": "direct", "valence_top_at": "Γ", "conduction_bottom_at": "Γ", "least_direct_gap_eV": 3.4, "band_gap_with_spin_orbit_eV": 3.38}, "measured": ["Measured on ZnS (zincblende, F-43m): band gap 3.7 eV (300 K).", "Measured on ZnS (zincblende, F-43m): band gap 3.54 eV (300 K, direct).", "Measured on ZnS (phase not stated): band gap 3.68 eV (300 K).", "Measured on ZnS (zinc blende, F-43m): band gap 3.68 eV (direct, bulk).", "Measured on ZnS (sphalerite, F-43m): band gap 3.8 eV (p-type).", "Measured on ZnS (β, F-43m): band gap 3.6 eV (0 K)."], "structure": {"cell": {"a": 3.81, "c": 74.755}, "sites": [["Zn", "1a", 0, 0, 0], ["Zn", "1a", 0, 0, 0.0834], ["Zn", "1a", 0, 0, 0.1668], ["Zn", "1a", 0, 0, 0.2501], ["Zn", "1a", 0, 0, 0.3335], ["Zn", "1a", 0, 0, 0.4169], ["Zn", "1a", 0, 0, 0.5417], ["Zn", "1a", 0, 0, 0.7084], ["Zn", "1a", 0, 0, 0.8751], ["Zn", "1b", "1/3", "2/3", 0.1251], ["Zn", "1b", "1/3", "2/3", 0.2918], ["Zn", "1b", "1/3", "2/3", 0.4585], ["Zn", "1b", "1/3", "2/3", 0.5834], ["Zn", "1b", "1/3", "2/3", 0.6667], ["Zn", "1b", "1/3", "2/3", 0.7501], ["Zn", "1b", "1/3", "2/3", 0.8335], ["Zn", "1b", "1/3", "2/3", 0.9584], ["Zn", "1c", "2/3", "1/3", 0.0417], ["Zn", "1c", "2/3", "1/3", 0.2084], ["Zn", "1c", "2/3", "1/3", 0.3752], ["Zn", "1c", "2/3", "1/3", 0.5001], ["Zn", "1c", "2/3", "1/3", 0.625], ["Zn", "1c", "2/3", "1/3", 0.7918], ["Zn", "1c", "2/3", "1/3", 0.9167], ["S", "1a", 0, 0, 0.0312], ["S", "1a", 0, 0, 0.1146], ["S", "1a", 0, 0, 0.198], ["S", "1a", 0, 0, 0.2813], ["S", "1a", 0, 0, 0.3647], ["S", "1a", 0, 0, 0.4481], ["S", "1a", 0, 0, 0.573], ["S", "1a", 0, 0, 0.7397], ["S", "1a", 0, 0, 0.9063], ["S", "1b", "1/3", "2/3", 0.1563], ["S", "1b", "1/3", "2/3", 0.3231], ["S", "1b", "1/3", "2/3", 0.4897], ["S", "1b", "1/3", "2/3", 0.6146], ["S", "1b", "1/3", "2/3", 0.6979], ["S", "1b", "1/3", "2/3", 0.7813], ["S", "1b", "1/3", "2/3", 0.8647], ["S", "1b", "1/3", "2/3", 0.9896], ["S", "1c", "2/3", "1/3", 0.073], ["S", "1c", "2/3", "1/3", 0.2397], ["S", "1c", "2/3", "1/3", 0.4064], ["S", "1c", "2/3", "1/3", 0.5313], ["S", "1c", "2/3", "1/3", 0.6563], ["S", "1c", "2/3", "1/3", 0.8231], ["S", "1c", "2/3", "1/3", 0.948]], "relaxed_in": "r²SCAN", "starting_structure": "a calculated one from the Materials Project"}, "ground_state": {"method": "r²SCAN", "program": "dft", "energy_above_hull_meV_per_atom": 0, "band_gap_eV": 2.73, "magnetic_order": "none"}, "notes_on_the_results": {"notes": ["The gap with spin–orbit coupling is HSE06's, less the 0.02 eV that the coupling takes from the gap in r²SCAN on this structure."]}, "run_times": {"this_property": ["HSE06 single point (48 atoms, 25 k-points): 54 s on 32 vCPUs (AMD EPYC).", "r²SCAN+SOC single point with band energies (48 atoms, 36 k-points, with a search for the band edges over many further k-points): 3.4 min on 16 vCPUs (AMD EPYC).", "Together these used 83 vCPU-minutes.", "Of these, the runs added for a study of the band edges with spin–orbit coupling (methods run: r²SCAN+SOC) used 54 vCPU-minutes.", "A calculation may also rest on runs that weren't added for it."]}}